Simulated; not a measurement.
{"formula": "Sr2ZrIrO6", "space_group": "P2_1/c", "property": "Mössbauer parameters", "of": {"nucleus": "193Ir"}, "method": {"name": "r²SCAN", "program": "dft", "known_error": "These runs use the DFT code's usual PAW data, as the ground state did."}, "notes": ["The hyperfine field rests on the calculated magnetic order, leaves out its orbital and dipolar parts, which can be as large, and isn't given as a value. It has hardly been tested at this nucleus, and may be several times off.", "Spin–orbit coupling is left out, which can move the gradients at and beside Ir. In our tests it moved some heavy elements' by next to nothing, and Bi's in Bi₂Se₃ by over half.", "The gradients are those of the magnetic state, whose order, uneven filling of the orbitals or slight distortion can give a site a gradient or an asymmetry that the structure's symmetry forbids.", "The gradient at Ir depends on how its open d shell is filled, which spin–orbit coupling, left out here, can change. In our tests on four salts of Fe with nearly degenerate d orbitals, the splittings were mostly 1.6 to 3 times too large.", "Where the asymmetry is near 1, the signs and Vzz's axis say little.", "The remaining notes are on the crystal's structure and ground state.", "Without a U, r²SCAN can turn an insulating oxide or halide with moments into a metal.", "The magnetic orders were compared without spin–orbit coupling, which is strong on Ir, and can change which is lowest.", "r²SCAN can give a metal moments that are too large, or that the real one lacks, and can choose the wrong order."], "structure": {"cell": {"a": 5.71, "b": 5.683, "c": 9.857, "beta": 125.31}, "sites": [["Sr", "4e", 0.2541, 0.0166, 0.751], ["Zr", "2a", 0, 0, 0], ["Ir", "2d", 0.5, 0, 0.5], ["O", "4e", 0.2026, 0.0052, 0.2547], ["O", "4e", 0.2588, 0.7226, 0.027], ["O", "4e", 0.3046, 0.2316, 0.0271]], "relaxed_in": "r²SCAN", "starting_structure": "a guess, made by putting other elements into another crystal's structure, and relaxing or resizing it with learned potentials"}, "values": {"sites": {"Ir": {"isomer_shift_mm_per_s": -1.08, "quadrupole_splitting_mm_per_s": -0.31, "Vzz_1e21_V_per_m2": -1.77, "asymmetry": 0.93, "Vzz_axis": "at 45° to its shortest bond (to O)", "contact_hyperfine_field_T": null}}}, "ground_state": {"method": "r²SCAN", "program": "dft", "energy_above_hull_meV_per_atom": 0, "magnetic_order": "ferromagnetic"}, "notes_on_the_results": {"notes": ["The parameters are for atoms at rest. Velocities are for the γ ray of 73 keV. The splitting has the sign of eQVzz, for the ground level's tabulated quadrupole moment Q of +751 mb (Stone, IAEA, INDC(NDS)-0833, 2021).", "At Ir, a coarser mesh of k-points changes the quadrupole splitting by 0.04 mm/s.", "At Ir the calculation gives a contact hyperfine field of −28.1 T, counted as positive along the crystal's net spin moment.", "By Löwdin's projections in the DFT code, Ir's d orbitals hold 7.00 electrons, and dxy + dx²−y² − (dxz + dyz)/2 − dz² is −0.04, with z along the axis of Vzz. These counts move charge from anions to cations, so they compare only between sites with like neighbours, and to about 0.03 electron. A positive imbalance makes Vzz more positive, but uneven p orbitals, which aren't counted, often outweigh it.", "The isomer shift is against Ir metal, from the density at the nucleus by a straight line that is fitted to the measured shifts of 7 sites. So few sites make the known error itself unsure, and five of them are complex ions, which we calculated in salts of our own choice.", "The remaining notes are on the crystal's structure and ground state.", "We don't give the band gap with spin–orbit coupling, which is in doubt."]}, "run_times": {"this_property": ["r²SCAN single point with electric field gradients (20 atoms, 756 k-points, spin-polarised): 84 s on 16 vCPUs (Intel Xeon).", "r²SCAN single point with electric field gradients on a coarser k-mesh as a check (20 atoms, 350 k-points, spin-polarised): 96 s on 16 vCPUs (Intel Xeon).", "r²SCAN single point (20 atoms, 384 k-points, spin-polarised): 79 s on 16 vCPUs (AMD EPYC).", "Together these used 69 vCPU-minutes."]}}